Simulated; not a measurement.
{"formula": "Ta2FeRh9", "space_group": "P4/mmm", "property": "magnetic moments under pressure", "method": {"name": "r²SCAN, from cells of slightly less and more volume with the shape and atoms relaxed, at 0 K", "program": "dft", "known_error": "In our tests of r²SCAN on three strongly magnetic metals, the net moment's fall with pressure was within 12% of the measured one in two of them, but three times too small in YFe₂, and in 29 crystals whose d ln m/d ln V was 1 or more, another meta-GGA found no magnetic order in half, and typically differed by a factor of two in the rest."}, "notes": ["The values leave out spin–orbit coupling.", "The remaining notes are on the crystal's structure and ground state.", "r²SCAN puts the magnetic metals Cr, Fe and Co too low in energy beside many of their compounds, so one that has been made can seem unstable, most of all where that element is among its competing phases.", "r²SCAN can give a metal moments that are too large, or that the real one lacks, and can choose the wrong order."], "caution": "The crystal's structure or ground state is in some doubt; see the notes after the results.", "values": {"log_moment_slope_with_log_volume": 0.79, "hydrostatic_bulk_modulus_GPa": 268}, "structure": {"cell": {"a": 3.844, "c": 11.478}, "sites": [["Ta", "2g", 0, 0, 0.3292], ["Fe", "1a", 0, 0, 0], ["Rh", "1c", 0.5, 0.5, 0], ["Rh", "2e", 0, 0.5, 0.5], ["Rh", "2h", 0.5, 0.5, 0.3324], ["Rh", "4i", 0, 0.5, 0.1637]], "relaxed_in": "r²SCAN", "starting_structure": "a calculated one from the Alexandria database"}, "ground_state": {"method": "r²SCAN", "program": "dft", "energy_above_hull_meV_per_atom": 11, "magnetic_order": "ferromagnetic", "kind_of_order_is_decided_in_this_method": false}, "notes_on_the_results": {"notes": ["With 2% less and more volume (steps of 0.02 in ln V), and the shape and atoms relaxed, in the same magnetic order, the pressure changes by +5.63 and −5.10 GPa, which is a bulk modulus of 268 GPa. Each 1% of volume changes a by 0.34% and c by 0.33%.", "The integral of the spin density's size, which is 0.40 μB per atom, changes by −1.55% when squeezed and by +1.60% when stretched, so d ln m/d ln V is 0.79. The net moment changes by −0.059 and +0.061 μB per formula unit.", "The remaining notes are on the crystal's structure and ground state.", "The magnetic order is undecided, since the lowest states are too close to rank with confidence."]}, "run_times": {"this_property": ["r²SCAN relaxation in a fixed cell, 5 runs (12 atoms, 486 k-points, spin-polarised): from 11 s (2 steps) to 43 s (4 steps) on 16 vCPUs, summing to 2.6 min."]}}